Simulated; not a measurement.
{"formula": "Cs3TiF6", "space_group": "Immm", "property": "effective masses", "method": {"name": "r²SCAN+U without spin–orbit coupling or phonons, as the bare bands' conductivity masses, averaged over each edge's carriers at 300 K", "program": "The DFT code and BoltzTraP2 26.3.1"}, "notes": ["A carrier's mass is the harmonic mean over directions.", "The distance to the next band is the least at one k-point, among the states within 0.1 eV of the edge.", "A density-of-states mass is that of one band with both spins which would hold as many carriers.", "The moments are held in their order, which a real crystal may have lost at 300 K. Another order, even of nearly the same energy, can halve or double a heavy mass.", "Values are capped at 50 mₑ. A heavier mass is only rough, and the interpolation's noise can make it far too light.", "These masses can depend strongly on the U, and with the same U two codes differed by a quarter in one of our tests. Real carriers in such a crystal may hop as small polarons, which are left out.", "Coordinates of k are in the reciprocal axes of the conventional cell.", "The remaining notes are on the crystal's structure and ground state.", "In our tests on five chlorides and bromides, the gap in r²SCAN with a U was up to 1.5 eV too narrow. We have tested no fluoride, whose gap may be several eV too narrow.", "r²SCAN+U can choose the wrong magnetic order, or give one to a crystal that really has none.", "A U can give moments to a compound with one d electron that really has none, as it does the metal SrVO₃, and VO₂, whose ions really pair.", "With a U, an order of the d orbitals can distort a crystal far more than it really does."], "caution": "Some of these results are doubtful; see the notes after them.", "structure": {"cell": {"a": 6.588, "b": 6.89, "c": 9.606}, "sites": [["Cs", "2a", 0, 0, 0], ["Cs", "4j", 0.5, 0, 0.2564], ["Ti", "2c", 0.5, 0.5, 0], ["F", "4i", 0, 0, 0.2912], ["F", "8n", 0.2926, 0.2944, 0]], "relaxed_in": "r²SCAN+U (U = 1.4 eV on Ti)", "starting_structure": "a calculated one from the Materials Project"}, "values": {"electron_mass_mₑ": 8.8, "electron_masses_by_direction_mₑ": {"along a": 6.4, "along b": 6.6, "along c": 27}, "electron_density_of_states_mass_mₑ": 4.4, "effective_density_of_conduction_states_at_300_K_per_cm3": 2.4e+20, "conduction_bottom_at": "zone-boundary point k = (0, 0, 1)", "distance_to_the_next_conduction_band_of_its_spin_eV": 0.01, "distance_to_the_conduction_bottom_of_the_other_spin_eV": 0.57, "hole_mass_mₑ": "over 50", "hole_masses_by_direction_mₑ": {"along c": "over 50", "along b": "over 50", "along a": "over 50"}, "hole_density_of_states_mass_mₑ": 15, "effective_density_of_valence_states_at_300_K_per_cm3": 1.5e+21, "valence_top_at": "zone-boundary point k = (0, 0, 1)", "distance_to_the_next_valence_band_of_its_spin_eV": "over 3", "distance_to_the_valence_top_of_the_other_spin_eV": "over 3"}, "ground_state": {"method": "r²SCAN+U", "program": "dft", "energy_above_hull_meV_per_atom": 0, "magnetic_order": "ferromagnetic", "kind_of_order_is_decided_in_this_method": false}, "notes_on_the_results": {"notes": ["Holes, whose edge lies at the zone-boundary point k = (0, 0, 1): 56 mₑ along c, 91 along b and 94 along a, with a harmonic mean of 76. Their density-of-states mass, that of one band with both spins which would hold as many carriers as all their valleys do, is 15.2 mₑ. At the edge's own wavevector, the next band of its spin lies 4.78 eV lower. Among the states within 0.1 eV of the edge, that vertical distance falls to about 4.72 eV. The other spin's edge lies about 4.73 eV lower.", "The remaining notes are on the crystal's structure and ground state.", "The crystal's relaxation began in space group Fm-3m with 10 atoms in the primitive cell, and didn't keep that symmetry.", "The magnetic order is undecided, since the lowest states are too close to rank with confidence."], "on_the_method": {"known_error": "We have no test on magnets or on bands as narrow as its electrons' and holes', whose masses depend strongly on the functional and the U, and whose real carriers often hop as small polarons."}}, "run_times": {"this_property": ["r²SCAN+U single point with band energies, 4 runs (10 atoms, 192 k-points, spin-polarised): from 7 s (bands at 54 k-points) to 35 s (bands at 320 k-points) on 16 vCPUs, summing to 68 s.", "BoltzTraP2, band interpolation and Boltzmann transport (10 atoms, 3 bands, 115 irreducible k-points): 4 s on 4 vCPUs (AMD EPYC).", "Together these used 18 vCPU-minutes."]}}